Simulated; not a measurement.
{"material": "amorphous SiO₂/largely crystalline HfO₂ with an oxide layer of 75% W and 25% Ge", "family": "dipole layers between amorphous silica and largely crystalline hafnia", "design": {"dopant": "W", "codopant": "Ge", "share": 25}, "added_cations_1e14_per_cm2": {"Ge": 1.81, "W": 5.44}, "method": "Learned potentials made this structure. NEP89 quenched the two films, and PET-MAD relaxed them, and then, with every mass set to 25 u, melted the middle of the stack at 5000 K, held it at 3200 K for 4.5 ps, cooled it to 1400 K in 9 ps and then to 100 K, and relaxed it. r²SCAN at 500 eV (PAW, Γ point, dipole correction) then relaxed it for up to 12 steps, towards 0.12 eV/Å. Atoms tagged 0 stayed where the potentials put them, and those tagged 2 moved as one body. The undoped stacks' and crystalline oxides' values were calculated beforehand in the DFT code, with the same PAW files. A threshold shift is the vacuum step of a blank, which is the same stack with a layer of HfO₂, less this stack's.", "check_against_measurements": "This method missed its check: for six elements, differences between mean shifts were 0.32 V off, where 0.25 was allowed and predicting no change gives 0.44. That supports a large change's direction, and not its size. The other quantities are unchecked. No measured shift was compared for Ge. No measured shift was compared for W.", "limits": "There is no silicon channel, gate metal or fixed charge, and the layer was put at the interface by hand. The potentials have no explicit long-range electrostatics. PET-MAD's energies favour large dipoles more than r²SCAN's do, so it probably exaggerates differences between layers. The slab's free faces can set its gap. The melt's height is fixed by an assumed volume for each oxide, which the added thickness mostly repeats.", "note": "This is one small glass. Its step scatters from glass to glass by 0.6 to 1.2 V, depending on the layer, so only the mean of many is a prediction. A state's shares are as the DFT code divides it among the atoms, and another division would give other shares.", "zero_of_the_shifts": "The blank only adds HfO₂ to HfO₂, which should shift nothing, yet its vacuum step lies 0.26 ± 0.05 V from that of the stack with no layer, for an unknown cause. So the zero of these shifts is unsure by about that much, and those from the blank were mostly more negative than the measured ones.", "threshold_shift_of_all_cells_V": {"mean": -0.291, "standard_error": 0.09, "cells": 120, "mean_from_the_stack_with_no_layer": -0.028}, "left_out_of_the_mean_because": "the gap was under 0.2 eV", "r2SCAN": {"vacuum_step_hafnia_less_silica_eV": -4.801, "slab_gap_eV": 0.031, "highest_filled_state_shares": {"O": 0.95, "Si": 0.05, "Hf": 0.0, "Ge": 0.0, "W": 0.0}, "lowest_empty_state_shares": {"O": 0.37, "Si": 0.0, "Hf": 0.05, "Ge": 0.0, "W": 0.58}, "threshold_shift_V": 3.785, "largest_force_left_eV_per_angstrom": 0.08, "dopants": {"Ge": {"effective_coordination_number": 3.95, "oxygen_bond_angstrom": 1.745, "share_of_its_oxygens_on_Si": 0.5, "share_of_its_oxygens_on_Hf": 0.25}, "W": {"effective_coordination_number": 4.29, "oxygen_bond_angstrom": 1.831, "share_of_its_oxygens_on_Si": 0.0, "share_of_its_oxygens_on_Hf": 0.65}}, "Si_O_Si_bridges": 46, "oxygens_on_one_Si": 5, "O_O_bonds": 0}, "structure_from_the_learned_potentials": {"cell_angstrom": [10.5, 10.5, 31.0], "elements": "O Si O O O Si Si Si Si O O Si O O O O Si O O O O O O Si O Si O O O O O Si O O O O Si O O Si O O Si O Si Si O O O Si Si Si Si O Si Si O Si O O O Si Si O O O O O O O O O O Hf O O O Hf Hf Hf O O O Hf O O O O Hf Hf Hf Hf O Hf Hf O O O O O Hf Hf O O O Hf Hf Hf O O O O O O O Hf O O O O O O O Hf O O Hf Hf Hf O O Hf O O O O Hf O O O O O O Hf O O O O O O O O O Ge W O O W W O O W O O O W W O O O O Ge O O", "tags": "100111011111110000011000110101110111101010111000010100011101000001110001222211122121211111112122112221212221222211121112211212122111221122112212111111111111111111111111111111", "positions_angstrom": [[4.717, 9.771, 12.22], [4.524, 10.298, 6.139], [1.972, 4.996, 6.685], [3.325, 0.014, 10.141], [2.94, 6.168, 10.763], [3.426, 2.977, 12.616], [3.104, 3.962, 7.256], [9.813, 6.511, 12.382], [5.688, 8.775, 11.403], [0.956, 8.583, 10.477], [8.326, 6.32, 13.034], [0.967, 8.932, 12.101], [3.828, 1.481, 12.354], [7.485, 2.768, 10.505], [4.598, 0.019, 7.777], [3.506, 0.895, 5.476], [0.924, 6.164, 7.15], [7.426, 4.479, 6.532], [9.435, 8.549, 8.849], [2.545, 8.162, 12.383], [7.262, 9.018, 11.734], [1.912, 10.171, 7.081], [0.801, 6.593, 8.72], [9.848, 1.529, 6.484], [9.639, 6.719, 10.767], [7.225, 5.177, 12.688], [3.828, 8.836, 5.915], [7.884, 0.979, 12.411], [4.62, 3.964, 6.588], [0.058, 5.114, 12.688], [3.822, 3.796, 11.262], [10.469, 7.606, 9.69], [3.237, 8.404, 8.434], [4.273, 3.491, 13.899], [6.02, 5.418, 13.767], [3.479, 5.928, 13.353], [3.353, 0.058, 11.79], [7.57, 10.186, 7.733], [7.74, 3.647, 12.953], [2.565, 8.672, 6.959], [9.897, 9.727, 12.175], [9.697, 3.078, 6.89], [8.226, 2.477, 11.929], [5.08, 7.311, 11.776], [4.5, 5.057, 14.234], [2.15, 1.126, 6.359], [9.974, 0.565, 7.797], [9.91, 5.659, 6.767], [6.497, 2.114, 7.12], [2.865, 4.647, 10.261], [7.138, 0.727, 6.549], [8.462, 10.153, 11.638], [8.919, 4.444, 7.238], [8.658, 4.427, 8.857], [4.135, 9.626, 9.062], [7.314, 4.215, 9.807], [5.45, 9.026, 9.801], [3.504, 6.939, 12.079], [6.092, 4.233, 8.735], [1.82, 10.368, 12.318], [2.488, 2.455, 7.255], [8.942, 10.105, 8.615], [6.124, 3.7, 7.191], [1.508, 7.546, 6.476], [8.492, 1.073, 5.704], [7.009, 5.241, 11.043], [8.616, 0.147, 10.084], [0.234, 7.676, 12.995], [3.309, 4.565, 8.721], [6.03, 0.002, 5.603], [0.724, 1.404, 5.626], [1.356, 4.028, 10.362], [3.677, 2.749, 23.706], [5.428, 3.866, 23.987], [0.181, 5.276, 23.505], [5.421, 5.237, 25.456], [10.332, 4.59, 15.711], [7.181, 0.169, 21.462], [7.06, 5.631, 21.366], [7.18, 1.283, 25.097], [7.178, 0.026, 23.515], [8.851, 9.355, 21.794], [1.926, 10.486, 25.469], [8.955, 8.146, 20.066], [7.175, 8.0, 23.698], [5.322, 6.547, 21.381], [1.945, 6.802, 21.9], [5.269, 5.438, 18.327], [3.686, 5.423, 21.353], [3.824, 10.428, 21.331], [0.108, 5.417, 21.443], [1.872, 2.951, 19.701], [3.666, 5.277, 23.506], [8.912, 2.879, 20.137], [8.931, 3.864, 23.99], [8.924, 5.239, 25.457], [1.905, 4.195, 21.768], [5.196, 1.444, 21.45], [8.933, 10.487, 25.467], [5.428, 10.487, 25.47], [5.425, 9.117, 23.997], [5.521, 2.914, 20.15], [3.674, 0.025, 23.513], [9.084, 1.405, 21.552], [0.18, 2.75, 23.708], [3.671, 6.528, 25.091], [1.928, 3.867, 23.994], [6.674, 0.273, 18.28], [0.179, 0.027, 23.509], [0.174, 8.001, 23.701], [5.431, 2.43, 25.517], [1.92, 7.68, 25.52], [8.901, 4.126, 21.828], [5.463, 4.081, 21.802], [5.503, 9.449, 21.871], [3.679, 1.28, 25.097], [1.661, 4.331, 18.034], [8.86, 6.666, 21.506], [0.063, 0.507, 16.277], [1.93, 2.429, 25.524], [5.426, 7.677, 25.519], [1.664, 9.975, 18.158], [3.761, 10.226, 16.4], [7.173, 6.53, 25.086], [2.63, 1.974, 18.127], [7.17, 5.276, 23.501], [3.222, 5.747, 17.506], [8.926, 9.118, 23.993], [0.18, 1.278, 25.097], [7.373, 9.542, 19.741], [8.494, 0.993, 17.757], [0.313, 0.322, 21.404], [7.182, 2.75, 23.703], [8.921, 7.679, 25.518], [9.45, 9.011, 18.074], [6.248, 2.201, 17.596], [1.924, 9.118, 23.994], [3.673, 8.0, 23.707], [7.16, 1.617, 19.955], [0.297, 6.85, 19.877], [1.924, 5.238, 25.467], [8.929, 2.43, 25.524], [7.354, 6.83, 19.479], [0.174, 6.531, 25.091], [0.024, 1.361, 19.397], [6.45, 7.241, 16.747], [0.117, 3.982, 20.028], [0.336, 9.192, 20.205], [1.972, 9.367, 21.926], [4.807, 8.259, 14.618], [7.199, 4.161, 19.846], [2.856, 6.437, 19.644], [9.833, 2.547, 11.702], [0.607, 3.682, 11.912], [7.911, 2.769, 16.9], [4.618, 0.388, 19.06], [3.266, 8.923, 19.947], [4.875, 8.725, 16.231], [10.374, 0.044, 17.889], [9.307, 3.416, 17.971], [1.326, 6.518, 16.95], [6.918, 5.984, 17.842], [1.85, 3.088, 12.965], [7.233, 4.523, 16.711], [3.884, 7.655, 17.301], [1.847, 7.913, 20.452], [0.102, 5.211, 17.252], [9.024, 6.035, 17.758], [4.076, 5.259, 15.819], [8.278, 2.282, 15.336], [3.716, 3.823, 19.897], [3.186, 0.369, 17.935], [2.101, 1.308, 21.017], [6.378, 9.721, 16.661]]}, "structure_after_r2SCAN": {"cell_angstrom": [10.5, 10.5, 31.0], "elements": "O Si O O O Si Si Si Si O O Si O O O O Si O O O O O O Si O Si O O O O O Si O O O O Si O O Si O O Si O Si Si O O O Si Si Si Si O Si Si O Si O O O Si Si O O O O O O O O O O Hf O O O Hf Hf Hf O O O Hf O O O O Hf Hf Hf Hf O Hf Hf O O O O O Hf Hf O O O Hf Hf Hf O O O O O O O Hf O O O O O O O Hf O O Hf Hf Hf O O Hf O O O O Hf O O O O O O Hf O O O O O O O O O Ge W O O W W O O W O O O W W O O O O Ge O O", "tags": "100111011111110000011000110101110111101010111000010100011101000001110001222211122121211111112122112221212221222211121112211212122111221122112212111111111111111111111111111111", "positions_angstrom": [[4.739, 9.755, 12.234], [4.524, 10.298, 6.139], [1.972, 4.996, 6.685], [3.341, 0.017, 10.159], [2.942, 6.133, 10.818], [3.451, 2.966, 12.618], [3.104, 3.962, 7.256], [9.917, 6.499, 12.367], [5.712, 8.779, 11.385], [0.978, 8.592, 10.48], [8.447, 6.3, 13.042], [1.004, 8.935, 12.093], [3.871, 1.469, 12.394], [7.484, 2.748, 10.499], [4.598, 0.019, 7.777], [3.506, 0.895, 5.476], [0.924, 6.164, 7.15], [7.426, 4.479, 6.532], [9.435, 8.549, 8.849], [2.572, 8.144, 12.395], [7.287, 9.016, 11.719], [1.912, 10.171, 7.081], [0.801, 6.593, 8.72], [9.848, 1.529, 6.484], [9.698, 6.727, 10.778], [7.385, 5.16, 12.6], [3.828, 8.836, 5.915], [7.942, 0.972, 12.433], [4.62, 3.964, 6.588], [0.155, 5.097, 12.672], [3.846, 3.788, 11.273], [10.49, 7.623, 9.673], [3.237, 8.404, 8.434], [4.298, 3.516, 13.899], [6.151, 5.41, 13.596], [3.595, 6.004, 13.435], [3.386, 0.06, 11.796], [7.57, 10.186, 7.733], [7.876, 3.634, 12.922], [2.565, 8.672, 6.959], [9.916, 9.707, 12.204], [9.697, 3.078, 6.89], [8.287, 2.448, 11.877], [5.11, 7.313, 11.764], [4.689, 5.061, 14.12], [2.15, 1.126, 6.359], [9.974, 0.565, 7.797], [9.91, 5.659, 6.767], [6.497, 2.114, 7.12], [2.886, 4.63, 10.254], [7.138, 0.727, 6.549], [8.489, 10.14, 11.632], [8.919, 4.444, 7.238], [8.658, 4.427, 8.857], [4.135, 9.626, 9.062], [7.331, 4.19, 9.77], [5.453, 9.03, 9.8], [3.547, 6.937, 12.084], [6.092, 4.233, 8.735], [1.86, 10.354, 12.347], [2.488, 2.455, 7.255], [8.942, 10.105, 8.615], [6.124, 3.7, 7.191], [1.508, 7.546, 6.476], [8.492, 1.073, 5.704], [7.119, 5.248, 10.994], [8.649, 0.154, 10.098], [0.295, 7.681, 13.019], [3.309, 4.565, 8.721], [6.03, 0.002, 5.603], [0.724, 1.404, 5.626], [1.388, 3.998, 10.349], [4.944, 3.108, 23.474], [6.694, 4.224, 23.756], [1.448, 5.635, 23.274], [6.688, 5.595, 25.224], [11.541, 5.148, 15.563], [8.444, 0.526, 21.222], [8.303, 5.982, 21.134], [8.447, 1.642, 24.865], [8.445, 0.385, 23.283], [10.09, 9.689, 21.564], [3.193, 10.845, 25.237], [10.187, 8.494, 19.809], [8.442, 8.359, 23.466], [6.569, 6.896, 21.232], [3.183, 7.171, 21.714], [6.476, 5.819, 18.071], [4.943, 5.77, 21.136], [5.096, 10.806, 21.06], [1.369, 5.797, 21.221], [3.111, 3.317, 19.455], [4.933, 5.635, 23.274], [10.17, 3.234, 19.925], [10.198, 4.223, 23.758], [10.191, 5.598, 25.225], [3.174, 4.55, 21.566], [6.453, 1.813, 21.182], [10.2, 10.846, 25.235], [6.695, 10.846, 25.238], [6.692, 9.476, 23.765], [6.778, 3.274, 19.852], [4.941, 0.384, 23.281], [10.352, 1.759, 21.35], [1.447, 3.108, 23.476], [4.938, 6.886, 24.859], [3.195, 4.226, 23.762], [7.945, 0.671, 18.027], [1.446, 0.386, 23.277], [1.441, 8.36, 23.469], [6.698, 2.788, 25.285], [3.187, 8.039, 25.289], [10.134, 4.484, 21.619], [6.738, 4.418, 21.554], [6.764, 9.822, 21.644], [4.946, 1.639, 24.865], [2.801, 4.74, 17.891], [10.114, 7.011, 21.249], [1.274, 0.804, 15.987], [3.197, 2.788, 25.292], [6.692, 8.036, 25.287], [2.898, 10.438, 17.929], [5.0, 10.601, 16.139], [8.44, 6.889, 24.854], [3.883, 2.387, 17.873], [8.437, 5.634, 23.27], [4.368, 6.146, 17.406], [10.193, 9.476, 23.761], [1.447, 1.637, 24.865], [8.645, 9.938, 19.492], [9.764, 1.428, 17.536], [1.584, 0.696, 21.153], [8.449, 3.109, 23.471], [10.188, 8.038, 25.286], [10.702, 9.393, 17.836], [7.512, 2.634, 17.437], [3.19, 9.476, 23.762], [4.94, 8.359, 23.475], [8.434, 1.994, 19.761], [1.561, 7.212, 19.666], [3.191, 5.596, 25.236], [10.196, 2.789, 25.292], [8.48, 7.249, 19.311], [1.44, 6.89, 24.859], [1.274, 1.76, 19.19], [7.684, 7.671, 16.552], [1.36, 4.336, 19.865], [1.577, 9.566, 19.978], [3.239, 9.739, 21.701], [6.106, 8.64, 14.347], [8.454, 4.548, 19.587], [4.133, 6.806, 19.501], [9.888, 2.514, 11.635], [0.65, 3.649, 11.884], [9.156, 3.231, 16.686], [5.869, 0.809, 18.804], [4.523, 9.302, 19.702], [6.13, 9.1, 15.958], [11.597, 0.433, 17.617], [10.56, 3.845, 17.761], [2.495, 7.022, 16.944], [8.122, 6.404, 17.651], [1.875, 3.061, 12.968], [8.487, 4.968, 16.489], [5.13, 7.988, 16.975], [3.097, 8.303, 20.254], [1.291, 5.691, 17.133], [10.194, 6.482, 17.689], [4.714, 5.337, 15.742], [9.523, 2.753, 15.119], [4.962, 4.19, 19.658], [4.44, 0.784, 17.652], [3.373, 1.67, 20.784], [7.614, 10.129, 16.442]]}, "run_times": ["melt and quench of 2 cells with the learned potential PET-MAD, 64 runs (174 atoms): 2,269 to 6,109 s each on 4 vCPUs (AMD EPYC, Intel Xeon).", "r²SCAN relaxation, 127 runs (174 atoms): 127 to 1,361 s each on 16 vCPUs (AMD EPYC, Intel Xeon).", "HSE06 single point, 4 runs (174 atoms): 421 to 807 s each on 16 vCPUs (AMD EPYC, Intel Xeon)."]}